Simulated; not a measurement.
{"material": "anatase TiO₂ with 1 Sr for Ti and 2 Ta for Ti in 16 formula units, in the lowest arrangement found, stress-free", "wanted": "its permittivity, soft modes and gap, as a capacitor's dielectric", "series": ["anatase TiO₂ with 1 Sr for Ti in 16 formula units, made neutral, in the lowest arrangement found, stress-free: what makes it neutral changes", "anatase TiO₂ with 1 M for Ti and 2 Ta for Ti in 16 formula units, in the lowest arrangement found, stress-free: M changes", "anatase TiO₂ with 1 Sr for Ti and 2 M for Ti in 16 formula units, in the lowest arrangement found, stress-free: M changes", "anatase TiO₂ with n times 1 Sr for Ti and 2 Ta for Ti, in the lowest arrangement found, stress-free: the share changes"], "method": "Plane-wave PAW DFT in VASP 6.6.1 (a patched build, r10), at 0 K and without spin, in a neutral periodic cell, Ti₁₃SrTa₂O₃₂. It has a cutoff of 600 eV, mostly the GW potentials, a correction for Pulay stress, and 4 k-points, moved a quarter of a step off Γ. The learned potential PET-MAD relaxed all 23 distinct arrangements of the added and missing atoms. It then searched for distortions from 197 shaken starts, and PBEsol relaxed its lowest 6 minima and went on from the lowest. The arrangements had two searches, of which the second and longer favoured symmetric ones, and replaced the first only if PBEsol put it 3 meV per formula unit lower. Each functional relaxed the atoms and the lattice itself, and went on downhill wherever a vibration at Γ was unstable, alone or with a strain, whose stiffness was taken from the learned potential. So only distortions with this cell's period were tried. Force constants are by central differences: along all 141 directions in PBEsol, and along the soft and polar ones (23 in r²SCAN+rVV10 and 23 in the LDA) in the others, with PBEsol's between the rest. Optical permittivities and Born charges are by perturbation theory, which VASP doesn't have for meta-GGAs. So each permittivity that is labelled r²SCAN+rVV10 has that functional's structure and forces, but PBEsol's optical part and Born charges on that structure. For fields of 1 MV/cm, the atoms are relaxed at fixed strain under the field's forces on their zero-field Born charges, with the symmetry that the field leaves. Gaps are on a finer mesh through Γ. A hybrid's is for the r²SCAN+rVV10 structure, as PBEsol's gap there plus the hybrid's change from it on a coarse mesh. The dielectric-dependent hybrid is PBE0 with its share of exact exchange set to 1 over PBEsol's mean optical permittivity there.", "definitions": "Permittivities are relative and at fixed strain, for one domain with classical ions at 0 K, and have no part from moving walls, hopping defects or carriers. a, b and c are the conventional axes of the ideal anatase structure, as this cell deforms them. Where it shears them, values along a, b and c are along the three perpendicular directions that lie nearest to them. A mean is a third of the trace. A numerical range is for every force constant being 0.1 eV/Å² stiffer or softer, and a permittivity is given as over a value where a direction that carries a dipole is too flat to resolve. The permittivity between two fields is the change in electric displacement over the change in field, each applied to the relaxed cell. An axis's soft mode is the lowest transverse vibration that gives at least a tenth of the ions' permittivity along it, or else the one that gives most. Where several give about a tenth, a slight change in the forces can change which that is. A negative frequency is an imaginary one. A polar distortion is one that allows a polarisation which the ions on their ideal sites wouldn't, and may be only a dopant's off-centring. Shifts are from the nearest ideal sites, less the anions' mean shift. Their polarisation has no part from the electrons, and includes that of the atoms that move around a dopant or vacancy, which isn't ferroelectricity. Space groups hold within 0.012 Å, and coordinations are Hoppe's effective ones. A cell's framework is the bonds of the cations on Ti's sites, up to 1.3 times each one's mean length. The cell counts as its phase while it keeps most of the ideal framework's bonds, gains few others, and keeps roughly its shape, so it may be tilted, distorted, or rebuilt around a dopant.", "known_errors": ["Against measurements, where the first method is judged by marks that were set beforehand. In these checks alone, a cell with any polar distortion counts as having a 1/ε of 0, since none of the measured crystals is ferroelectric.", "1/ε of rutile, anatase, SnO₂ and GeO₂ at room temperature, in r²SCAN+rVV10, PBEsol and the LDA: 7 values are off by a mean 27%, 31% and 21%, or with signs −23%, −31% and −19% (mark 20%). That misses.", "1/ε of rutile, titanates and BaZrO₃ under 50 K, in r²SCAN+rVV10, PBEsol and the LDA: 6 values are off by a mean 32%, 49% and 31%, or with signs −27%, −49% and −2.7% (mark 20%). That misses.", "1/ε between undoped oxides or their axes, in r²SCAN+rVV10, PBEsol and the LDA: 20 changes are off by 23%, 24% and 26% of their mean size (mark 50%); the sign is right in 20, 20 and 20 of 20 (mark 80%). That passes. Scored again afterwards, with each polar cell's own permittivity: 20 changes are off by 24%, 26% and 26% of their mean size; the sign is right in 20, 19 and 20 of 20.", "1/ε with doping or alloying, in rutile, perovskites and MgO, where Al in rutile has only a sign, in r²SCAN+rVV10, PBEsol and the LDA: 7 changes are off by 132%, 122% and 136% of their mean size (mark 50%); the sign is right in 8, 5 and 7 of 10 (mark 80%). That misses. Scored again afterwards, with each polar cell's own permittivity: 7 changes are off by 62%, 72% and 63% of their mean size; the sign is right in 8, 6 and 7 of 10.", "SrTiO₃'s permittivity between ±1 MV/cm at room temperature, from a fit that is probably extrapolated, and which of two directions in rutile a field lowers more, in r²SCAN+rVV10, PBEsol and the LDA: 1 value is off by 39%, 54% and 17%, or with signs 39%, 54% and 17% (mark 30%); the sign is right in 1, 1 and 1 of 1 (mark 100%). That misses.", "Undoped oxides' soft modes at room temperature, in r²SCAN+rVV10, PBEsol and the LDA: 11 values are off by a mean 17%, 27% and 15%, or with signs −14%, −27% and −9% (mark 15%). That misses.", "Undoped oxides' lattice constants at room temperature, in r²SCAN+rVV10, PBEsol and the LDA: 12 values are off by a mean 0.2%, 0.3% and 1.2%, or with signs −0.2%, −0.3% and −1.2% (mark 0.5%). That passes.", "Undoped oxides' optical permittivity, which for the first method is PBEsol's on its structure, in r²SCAN+rVV10, PBEsol and the LDA: 7 values are off by a mean 15%, 16% and 15%, or with signs 15%, 16% and 15% (mark 10%). That misses.", "Undoped oxides' gaps, mostly optical ones, in HSE06, the dielectric-dependent hybrid, r²SCAN+rVV10, PBEsol and the LDA: 18 values are off by a mean 8%, 6%, 29%, 42% and 40%, or with signs −2.6%, 3.0%, −29%, −42% and −40% (mark 10%); 11 changes are off by 38%, 20%, 38%, 48% and 43% of their mean size (mark 50%); the sign is right in 10, 11, 10, 9 and 10 of 11 (mark 80%). That passes.", "A ferroelectric cell's permittivity is that of one frozen domain. So a dopant or strain that makes it more polar can lower it here, and yet raise it at room temperature, by bringing the Curie point nearer. No such permittivity has a check against measurements.", "A finer k-mesh moved a soft mode's force constant by up to 0.1 eV/Å² in rutile, anatase and SrTiO₃, which is about 3% of a permittivity of 100, and 30% of one of 1,000. Equivalent axes can differ by as much. Four cases were repeated whole on finer meshes, which moved their gaps by under 1%.", "In the first 63 repeats in Quantum ESPRESSO, with other potentials, PBEsol's 1/ε differed by a median 3%. Soft crystals differed more: KTaO₃'s permittivity was about 330 here and 2,500 there, and BaO's 109 and 75.", "A doped cell is one arrangement, and not an average over them. So the arrangement, and the cell's shape, can decide the sign of a change, and of a trend with the share.", "The learned potential slightly favours polar forms. Of the first 135 cells that were searched again from another seed, two ended lower, by 1 and 4 meV per formula unit. "], "static_permittivity_along_a_b_c": {"r²SCAN+rVV10": [48.3, 48.3, 25.8], "PBEsol": [52.5, 52.5, 27.6], "LDA": [47.0, 47.0, 25.2]}, "mean_static_permittivity": {"r²SCAN+rVV10": 40.8, "PBEsol": 44.2, "LDA": 39.7}, "principal_static_permittivities": {"r²SCAN+rVV10": [25.5, 46.8, 50.1], "PBEsol": [27.2, 50.9, 54.6], "LDA": [25.1, 45.9, 48.2]}, "optical_permittivity_along_a_b_c": {"PBEsol on the r²SCAN+rVV10 structure": [6.22, 6.22, 5.66], "PBEsol": [6.22, 6.22, 5.66], "LDA": [6.31, 6.31, 5.7]}, "along b (the most polarisable axis in PBEsol)": {"static_permittivity's_numerical_range": {"r²SCAN+rVV10": [47.4, 49.2], "PBEsol": [51.6, 53.7], "LDA": [46.1, 48.1]}, "permittivity_between_fields_of_±1_MV_per_cm": {"r²SCAN+rVV10": 48.0, "PBEsol": 52.2, "LDA": 47.6}, "polarisation_gained_in_each_field_uC_per_cm2": {"r²SCAN+rVV10": [4.12, 4.2], "PBEsol": [4.47, 4.6], "LDA": [4.25, 4.0]}, "energy_stored_in_each_field_J_per_cm3": {"r²SCAN+rVV10": [2.05, 2.09], "PBEsol": [2.22, 2.3], "LDA": [2.16, 1.98]}}, "soft_mode_along_a_b_c_per_cm": {"r²SCAN+rVV10": [235, 235, 231], "PBEsol": [225, 225, 224], "LDA": [233, 233, 239]}, "its_share_of_the_ions'_permittivity": {"r²SCAN+rVV10": [0.21, 0.21, 0.13], "PBEsol": [0.2, 0.2, 0.14], "LDA": [0.19, 0.19, 0.16]}, "the_cell's_lowest_and_highest_optical_vibration_per_cm": {"PBEsol": [50, 934]}, "gap_eV": {"r²SCAN+rVV10": 2.23, "PBEsol": 1.84, "LDA": 1.8, "HSE06": 3.36, "dielectric-dependent hybrid": 3.33}, "dielectric-dependent_hybrid's_share_of_exact_exchange": 0.166, "space_group": {"r²SCAN+rVV10": "C2, whose arrangement is itself polar", "PBEsol": "C2, whose arrangement is itself polar", "LDA": "C2, whose arrangement is itself polar"}, "a_b_c_A": {"r²SCAN+rVV10": [3.793, 3.793, 10.101], "PBEsol": [3.79, 3.79, 10.121], "LDA": [3.759, 3.759, 10.04]}, "angles_deg": {"r²SCAN+rVV10": [89.8, 90.2, 90.0], "PBEsol": [89.8, 90.2, 90.0], "LDA": [89.6, 90.4, 90.0]}, "volume_per_formula_unit_A3": {"r²SCAN+rVV10": 36.34, "PBEsol": 36.34, "LDA": 35.46}, "mean_polar_shift_of_Ti_along_a_b_c_A": {"r²SCAN+rVV10": [0.002, 0.002, 0.0], "PBEsol": [0.002, 0.002, 0.0], "LDA": [0.0, 0.0, 0.0]}, "polarisation_of_the_ions'_shifts_by_formal_charges_uC_per_cm2": {"r²SCAN+rVV10": 1.8, "PBEsol": 1.7, "LDA": 1.8}, "what_explains_them_in_r²SCAN+rVV10": {"by_element": {"Ta": {"mean_bond_A": 1.961, "shortest_bond_A": 1.89, "coordination": 5.9, "largest_shift_A": 0.19, "mean_PBEsol_born_charge_along_a_b_c_e": [8.04, 8.04, 6.58]}, "Ti": {"mean_bond_A": 1.94, "shortest_bond_A": 1.756, "coordination": 5.6, "largest_shift_A": 0.25, "mean_PBEsol_born_charge_along_a_b_c_e": [6.19, 6.19, 5.44]}, "Sr": {"mean_bond_A": 2.377, "shortest_bond_A": 2.34, "coordination": 6.0, "largest_shift_A": 0.16, "mean_PBEsol_born_charge_along_a_b_c_e": [2.65, 2.65, 2.75]}, "O": {"largest_shift_A": 0.72, "mean_PBEsol_born_charge_along_a_b_c_e": [-3.1, -3.1, -2.71]}}, "framework's_bonds": {"ideal": 96, "lost": 2, "new": 0}, "valence_edge": {"over_the_mean_potential_at_the_oxygen_cores_eV": 122.68, "elements'_shares": {"O": 0.97}}, "conduction_edge": {"over_the_mean_potential_at_the_oxygen_cores_eV": 124.9, "elements'_shares": {"Ti": 0.92}}}, "changes": {"from": "anatase TiO₂, stress-free", "1000 over the mean static permittivity": {"r²SCAN+rVV10": 3.5, "PBEsol": 3.3, "LDA": 2.8, "methods_agree_on_the_sign": "yes"}, "the permittivity between fields of ±1 MV/cm along the most polarisable axis": {"r²SCAN+rVV10": -9.3, "PBEsol": -10.4, "LDA": -5.5, "methods_agree_on_the_sign": "yes"}, "the gap, in eV": {"r²SCAN+rVV10": -0.32, "PBEsol": -0.3, "LDA": -0.31, "HSE06": -0.33, "dielectric-dependent hybrid": -0.17, "methods_agree_on_the_sign": "yes"}}, "r²SCAN+rVV10_structure": {"cell_A": [[7.587, 0.001, -0.015], [0.001, 7.587, 0.015], [-0.017, 0.017, 10.101]], "fractional_positions": {"Ta": "0.9892 0.0028 0.0171; 0.7528 0.2392 0.4829", "Ti": "0.2560 0.2541 0.4962; 0.0118 0.2618 0.2500; 0.2447 0.9971 0.7320; 0.0041 0.5060 0.0038; 0.2572 0.7446 0.4929; 0.0063 0.7518 0.2579; 0.2489 0.4989 0.7500; 0.4777 0.0027 0.0183; 0.5018 0.2563 0.2421; 0.4946 0.5072 0.0071; 0.7527 0.7277 0.4817; 0.5060 0.7560 0.2500; 0.7471 0.4947 0.7680", "Sr": "0.7356 0.9856 0.7500", "O": "0.9985 0.0030 0.2171; 0.2431 0.2530 0.6933; 0.0105 0.2480 0.4467; 0.2468 0.0075 0.0293; 0.2567 0.9986 0.5410; 0.9980 0.2605 0.0533; 0.2542 0.2572 0.2924; 0.0360 0.9992 0.8253; 0.0072 0.5042 0.2076; 0.2437 0.7427 0.6954; 0.0084 0.7487 0.4480; 0.2487 0.5076 0.9576; 0.2576 0.4987 0.5424; 0.9963 0.7481 0.0524; 0.2541 0.7505 0.2945; 0.0030 0.4931 0.8067; 0.5038 0.0032 0.2156; 0.7492 0.2860 0.6747; 0.4981 0.2463 0.4476; 0.7434 0.0075 0.9862; 0.7575 0.9934 0.5138; 0.4987 0.2584 0.0520; 0.7530 0.2485 0.2829; 0.4445 0.9995 0.8250; 0.5005 0.5041 0.2055; 0.7495 0.6945 0.6750; 0.5006 0.7499 0.4482; 0.7486 0.5067 0.9590; 0.7575 0.4968 0.4707; 0.4999 0.7506 0.0518; 0.7532 0.7538 0.2844; 0.4927 0.4937 0.8046"}}, "run_times": ["a search with the learned potential PET-MAD (48 atoms): 347 s on 16 vCPUs (AMD EPYC).", "a search with the learned potential PET-MAD (48 atoms): 393 s on 32 vCPUs (AMD EPYC).", "PBEsol relaxation in VASP, 7 runs (48 atoms): 261 to 579 s each on 32 vCPUs (AMD EPYC, Intel Xeon).", "PBEsol forces on displaced atoms in VASP, 6 runs (48 atoms): 1,788 to 2,768 s each on 32 vCPUs (AMD EPYC, Intel Xeon).", "r²SCAN+rVV10 relaxation in VASP, 2 runs (48 atoms): 1,003 to 1,491 s each on 32 vCPUs (AMD EPYC).", "PBEsol permittivity and Born charges by perturbation theory in VASP, 2 runs (48 atoms): 1,503 to 2,273 s each on 32 vCPUs (AMD EPYC, Intel Xeon).", "r²SCAN+rVV10 forces on displaced atoms in VASP, 5 runs (48 atoms): 1,005 to 1,636 s each on 32 vCPUs (AMD EPYC, Intel Xeon).", "r²SCAN+rVV10 relaxation under constant forces in VASP, 2 runs (48 atoms): 1,122 to 1,611 s each on 32 vCPUs (AMD EPYC).", "r²SCAN+rVV10 levels on a fine mesh in VASP (48 atoms): 1,707 s on 32 vCPUs (AMD EPYC).", "PBEsol relaxation under constant forces in VASP, 2 runs (48 atoms): 320 to 369 s each on 32 vCPUs (AMD EPYC).", "PBEsol levels on a fine mesh in VASP, 2 runs (48 atoms): 1,061 to 1,246 s each on 32 vCPUs (AMD EPYC, Intel Xeon).", "LDA relaxation in VASP (48 atoms): 788 s on 32 vCPUs (AMD EPYC).", "LDA forces on displaced atoms in VASP, 3 runs (48 atoms): 204 to 2,408 s each on 32 vCPUs (AMD EPYC, Intel Xeon).", "LDA permittivity and Born charges by perturbation theory in VASP (48 atoms): 2,181 s on 32 vCPUs (AMD EPYC).", "LDA relaxation under constant forces in VASP, 2 runs (48 atoms): 611 to 621 s each on 32 vCPUs (AMD EPYC).", "LDA levels on a fine mesh in VASP (48 atoms): 1,979 s on 32 vCPUs (Intel Xeon).", "HSE06 single point in VASP (48 atoms): 4,339 s on 32 vCPUs (Intel Xeon).", "dielectric-dependent hybrid single point in VASP (48 atoms): 2,164 s on 32 vCPUs (Intel Xeon)."]}